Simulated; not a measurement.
{"formula": "PtAuZn2", "space_group": "P4/mmm", "property": "optical response and colour of a metal", "method": {"name": "r²SCAN", "program": "dft", "known_error": "In our tests on 21 metals, its reflectance near 633 nm missed the measured one by 4 percentage points in the median, but by 19 to 28 in copper, TiN and AuAl₂, and in an earlier test by 38 in VN."}, "notes": ["The spectrum is that of independent particles, without local fields or spin–orbit coupling. The free electrons' damping isn't calculated, but taken as 0.1 eV. The transitions between bands are smeared by 0.1 eV, and their lifetimes, which would smooth peaks and dips, are left out.", "A reflectance is a flat surface's at normal incidence, and the colour is that of its mirror reflection in daylight. They and ε are means over polarisations. The film is free-standing and has that mean ε, and the sunlight is AM1.5G. The sphere is far smaller than the wavelength, and a value for a range is a mean over photon energy. The dip is the lowest clear local minimum from 390 to 750 nm, and its place is only rough.", "r²SCAN puts the filled d bands of Au too high, so any transitions from them begin too low, in a true metal by some tenths of an eV.", "The lowest plasmon is taken as the first energy at which ε₁ rises through zero with an ε₂ under 2, or under 5 if that zero is sharp. The strongest peak of energy loss can lie far higher. Over 8 eV ε₁ often grazes zero, so the plasmon can be many eV wide, and another zero could have counted. Its energy hasn't been tested against measurement."], "caution": "The crystal's structure or ground state is in some doubt; see the notes after the results.", "values": {"unscreened_plasma_energy_of_free_electrons_eV": 7.56, "least_unscreened_plasma_energy_over_polarisations_eV": 6.77, "polarisation_of_plasmon_and_onset": "along c", "lowest_plasmon_eV": 14.9, "interband_onset_eV": null, "reflectance_percent": {"450 nm": 48, "550 nm": 59, "633 nm": 74, "650 nm": 76}, "permittivity_at_633_nm": {"ε1": -12, "ε2": 7.5}, "dip_in_reflectance": {"wavelength_nm": 480, "reflectance_percent": 46}, "interband_ε2": {"0.5 eV": 65, "0.75 eV": 46, "1 eV": 28, "1.25 eV": 19, "1.5 eV": 13, "2 eV": 6.5, "3 eV": 11, "5 eV": 6.4}, "plasmonic_quality_−ε1/ε2_at_633_nm": 1.6, "colour_CIELAB": {"L*": 82, "a*": 9, "b*": 12, "C*": 15}, "sunlight_absorbed_by_an_opaque_piece_percent": 27, "daylight_through_a_10_nm_film_percent": 45, "width_of_hyperbolic_range_eV": 0.0, "absorption_of_a_small_sphere_in_water_um2_per_um3": {"400 to 700 nm": 23, "700 to 1350 nm": 2.8}, "mean_interband_ε2_from_800_to_2500_nm": 34}, "structure": {"cell": {"a": 2.867, "c": 7.265}, "sites": [["Pt", "1a", 0, 0, 0], ["Au", "1b", 0, 0, 0.5], ["Zn", "2h", 0.5, 0.5, 0.2358]], "relaxed_in": "r²SCAN", "starting_structure": "a calculated one from the Alexandria database"}, "ground_state": {"method": "r²SCAN", "program": "dft", "energy_above_hull_meV_per_atom": 15, "magnetic_order": "none"}, "notes_on_the_results": {"notes": ["The free electrons' plasma energy is 7.56 eV (6.8 across c and 8.9 along c). The plasmon is given for light polarised along c, where the crystal conducts best. That polarisation's ε₁ first rises through zero at 7.81 eV, but with an ε₂ of 3.7 that is too damped to count as a plasmon. With such a loss a zero counts only if its width is under a fifth of its energy, and this one's width is more than that energy. The lowest zero that is sharp, or has little loss, is the plasmon at 14.90 eV.", "Up to 8 eV, the mean ε₂ of the transitions between bands has local peaks of 73 at 0.6 eV and 11 at 2.8 eV. For light polarised along c, the ε₂ of the transitions between bands is already over 1 at 0.3 eV, the lowest energy that is looked at, so no onset is given. A clear window, in which it stays under 1 just above the plasmon, is looked for only where the plasmon lies under 5 eV.", "At 633 nm, by axis, ε is −8.8 + 8.6i across c and −19 + 5.3i along c. Depending on the polarisation, it reflects 67% across c and 89% along c, a contrast of 22 points.", "Between 0.5 and 5 eV, a small sphere of it in water absorbs with its most prominent peak at 2.44 eV, where its cross-section for each volume is 30 μm² per μm³ and ε is −6.1 + 5.4i for the polarisation that absorbs most. By 5 eV that cross-section has risen further, to 73. The sphere's plasmon needs ε₁ near −3.5 and a small ε₂.", "From 2.46 eV to 2.76 eV, ε₁ is negative for one polarisation and positive for another, and that is the widest of several such stretches. But to count as hyperbolic it has to be larger in size than ε₂ in both, and no such range is 0.05 eV wide. Within that stretch it comes nearest at 2.64 eV, where ε is 1.1 + 12i across c and −4.3 + 7.9i along c.", "The remaining notes are on the crystal's structure and ground state.", "Learned potentials relaxed some other structures of this formula and put them higher, and DFT didn't calculate them, so one may still be lower."]}, "run_times": {"this_property": ["r²SCAN single point with independent-particle optics (4 atoms, 968 k-points, 484-point k-mesh for the optics, 56 bands, k·p interpolation between the k-points): 29 s on 4 vCPUs (AMD EPYC)."]}}